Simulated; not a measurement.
{"formula": "BiCu2InSe4", "space_group": "I-42m", "property": "infrared spectrum", "method": {"name": "r²SCAN+rVV10, from the harmonic vibrations at Γ and the Born charges, with the response to a field in r²SCAN", "program": "dft", "known_error": "In our tests of r²SCAN on 200 measured infrared and Raman lines of 41 crystals, half of the frequencies were within 1.6% and nine in ten within 7%, soft ones worst, but no intensity was compared with a measurement."}, "notes": ["By symmetry, the optical modes are 2A1 + 2B1, seen in Raman spectra alone; 4B2 + 6E, seen in both Raman and infrared spectra; and A2, seen in neither.", "Only a few kinds of bond are examined in naming a mode's motion, so it may also stretch others.", "The lines are at their harmonic, transverse frequencies. Stability away from Γ wasn't calculated. Intensities are areas, averaged over directions and for a mole of the formula as it's written. A relative one has the largest as 100, and is null where symmetry forbids the line. Brackets give the direction of the field that is absorbed. Only the main shares of the kinetic energy are given.", "The values leave out spin–orbit coupling.", "The remaining notes are on the crystal's structure and ground state.", "r²SCAN+rVV10 puts Cu's and Ag's filled d levels too high, so such a compound's gap is typically 0.6 to 1.1 eV too narrow, and can close.", "With spin–orbit coupling a gap in r²SCAN+rVV10 is usually too narrow, so it needn't be nearer the real one than the gap without."], "caution": "Some of these results are doubtful; see the notes after them.", "structure": {"cell": {"a": 5.967, "c": 11.597}, "sites": [["Bi", "2a", 0, 0, 0], ["Cu", "4d", 0, 0.5, 0.25], ["In", "2b", 0, 0, 0.5], ["Se", "8i", 0.233, 0.233, 0.3522]], "relaxed_in": "r²SCAN+rVV10", "starting_structure": "a calculated one from the Alexandria database"}, "values": {"infrared_active_lines": 10, "strongest_line_cm-1": 149, "its_intensity_km_per_mol": 376, "total_intensity_km_per_mol": 1076, "highest_polar_longitudinal_frequency_cm-1": 213, "lines": [{"frequency_cm-1": 31, "symmetry": "E (⊥ c)", "relative_intensity": 4, "raman_active": true, "kinetic_energy": "Se 41%, Cu 31%, Bi 27%"}, {"frequency_cm-1": 46, "symmetry": "B1", "relative_intensity": null, "raman_active": true, "kinetic_energy": "Cu 80%, Se 20%"}, {"frequency_cm-1": 52, "symmetry": "B2 (∥ c)", "relative_intensity": 0, "raman_active": true, "kinetic_energy": "Bi 44%, In 27%, Se 27%"}, {"frequency_cm-1": 69, "symmetry": "E (⊥ c)", "relative_intensity": 8, "raman_active": true, "kinetic_energy": "In 40%, Se 32%, Cu 21%"}, {"frequency_cm-1": 122, "symmetry": "B2 (∥ c)", "relative_intensity": 8, "raman_active": true, "kinetic_energy": "Cu 80%", "motion": "stretches Cu–Se"}, {"frequency_cm-1": 135, "symmetry": "E (⊥ c)", "relative_intensity": 19, "raman_active": true, "kinetic_energy": "Cu 49%, Bi 26%"}, {"frequency_cm-1": 149, "symmetry": "E (⊥ c)", "relative_intensity": 100, "raman_active": true, "kinetic_energy": "Se 51%, Cu 31%"}, {"frequency_cm-1": 162, "symmetry": "B2 (∥ c)", "relative_intensity": 45, "raman_active": true, "kinetic_energy": "Se 69%, Bi 28%"}, {"frequency_cm-1": 166, "symmetry": "A2", "relative_intensity": null, "raman_active": false, "kinetic_energy": "Se 100%", "motion": "stretches Cu–Se"}, {"frequency_cm-1": 169, "symmetry": "A1", "relative_intensity": null, "raman_active": true, "kinetic_energy": "Se 100%"}, {"frequency_cm-1": 175, "symmetry": "B1", "relative_intensity": null, "raman_active": true, "kinetic_energy": "Se 80%, Cu 20%", "motion": "stretches Cu–Se"}, {"frequency_cm-1": 179, "symmetry": "A1", "relative_intensity": null, "raman_active": true, "kinetic_energy": "Se 100%"}, {"frequency_cm-1": 179, "symmetry": "E (⊥ c)", "relative_intensity": 32, "raman_active": true, "kinetic_energy": "Se 51%, Cu 47%", "motion": "stretches Cu–Se"}, {"frequency_cm-1": 201, "symmetry": "E (⊥ c)", "relative_intensity": 50, "raman_active": true, "kinetic_energy": "Se 70%, In 27%"}, {"frequency_cm-1": 207, "symmetry": "B2 (∥ c)", "relative_intensity": 20, "raman_active": true, "kinetic_energy": "Se 53%, In 46%"}]}, "ground_state": {"method": "r²SCAN+rVV10", "program": "dft", "energy_above_hull_meV_per_atom": 90, "magnetic_order": "none"}, "notes_on_the_results": {"notes": ["The Born charges, as means over directions and each element's atoms, are 2.79 for Bi, 0.93 for Cu, 2.78 for In and −1.86 for Se. A line's dipole needn't follow from the mean Born charges, since their principal values run from −3.33 to −0.74 for Se.", "In this method a strain lowers the structure's energy, so it is mechanically unstable, and these values are for it undistorted."]}, "run_times": {"this_property": ["r²SCAN+rVV10 finite-difference Γ-point phonons with their ground state (8 atoms, 147 k-points): 88 s on 16 vCPUs (Intel Xeon).", "r²SCAN DFPT permittivity and Born charges with their ground state (8 atoms, 147 k-points, further k-points of its own for the field's response): 28 s on 16 vCPUs (AMD EPYC).", "Together these used 31 vCPU-minutes."]}}